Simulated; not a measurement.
{"formula": "RbKHfTe3", "space_group": "P2_1/m", "property": "orbital make-up of the electronic states", "method": {"name": "r²SCAN+rVV10, with Löwdin's projections of the states", "program": "our DFT code", "known_error": "In our tests on 61 crystals, our DFT code and VASP agreed within 0.05 eV on a centre and 1 point on a share nine times in ten, but another choice of orbitals often changes a share by 10 to 60% of itself, and typically moves a centre by 0.1 eV, or by 0.3 for an early metal's d and 0.7 for a metal's p."}, "notes": ["Our DFT code projects the states on free atoms' orbitals, made orthogonal by Löwdin's method, and our own script averages over energy, so counts and shares are approximate.", "A shell's centre is the mean energy of the middle 80% of its filled states, over all its element's atoms, and its marks are the means around their 10% and 90% points. Its count includes its share of the bonds, so a formally empty shell has one too.", "Energies are from the valence-band top, and states are counted down to −17 eV. A shell may have gaps between its marks, so its centre is a mean and needn't be a level. Weight in a distant band can pull a mark far out, and the centre too.", "The shares of the highest filled and the lowest empty state are means over any states that are degenerate with them. Those within 0.3 eV can differ, since a flatter band nearby can outweigh that state.", "The rest of the states lies in shells that aren't named, such as most elements' outer s, or in no orbital, as between the atoms. Most metals' empty p shells aren't projected on, so their neighbours' counts and shares take in part of that weight.", "These states are calculated without spin–orbit coupling, which would split Hf 5d, Rb 4p and Te 5p.", "The remaining notes are on the crystal's structure and ground state.", "Without spin–orbit coupling, a narrow gap in r²SCAN+rVV10 of a compound of Sb, Te, Hg or Tl can be too wide as well as too narrow.", "With spin–orbit coupling a gap in r²SCAN+rVV10 is usually too narrow, so it needn't be nearer the real one than the gap without."], "values": {"filled_shells": {"Rb 4p": {"electrons_per_atom": 6.0, "centre_eV": -11.38, "lower_mark_eV": -11.6, "upper_mark_eV": -11.0}, "K 3p": {"electrons_per_atom": 6.0, "centre_eV": -14.09, "lower_mark_eV": -14.2, "upper_mark_eV": -14.0}, "Hf 5d": {"electrons_per_atom": 2.7, "centre_eV": null, "lower_mark_eV": null, "upper_mark_eV": -1.1}, "Te 5s": {"electrons_per_atom": 1.8, "centre_eV": -10.41, "lower_mark_eV": -11.3, "upper_mark_eV": -9.2}, "Te 5p": {"electrons_per_atom": 4.8, "centre_eV": -1.94, "lower_mark_eV": -3.6, "upper_mark_eV": -0.6}}, "shares_within_0.3_eV_of_the_valence_band_top_percent": {"Te 5p": 85, "Hf 5d": 12, "the rest": 3}, "shares_within_0.3_eV_of_the_conduction_band_bottom_percent": {"Hf 5d": 78, "Te 5p": 10, "Te 5s": 1, "the rest": 11}, "shares_of_the_highest_filled_state_percent": {"Te 5p": 83, "Hf 5d": 17, "the rest": 1}, "shares_of_the_lowest_empty_state_percent": {"Hf 5d": 75, "Te 5p": 12, "Te 5s": 1, "the rest": 12}}, "structure": {"cell": {"a": 8.553, "b": 4.278, "c": 11.715, "beta": 95.12}, "sites": [["Rb", "2e", 0.2471, 0.25, 0.4797], ["K", "2e", 0.9205, 0.25, 0.8581], ["Hf", "2e", 0.5986, 0.25, 0.1671], ["Te", "2e", 0.3104, 0.25, 0.9894], ["Te", "2e", 0.5518, 0.25, 0.7149], ["Te", "2e", 0.8775, 0.25, 0.2997]], "relaxed_in": "r²SCAN+rVV10", "starting_structure": "a calculated one from the Open Quantum Materials Database"}, "ground_state": {"method": "r²SCAN+rVV10", "program": "our DFT code", "energy_above_hull_meV_per_atom": 5, "magnetic_order": "none"}, "notes_on_the_results": {"notes": ["Part of Hf 5d lies far down, among the s bands, which pull its lower mark down to −8.0 eV, and can pull its centre too, which comes out at −2.63 eV, so neither is given as a value.", "The highest energy at which Rb 4p holds most of the states is −11.21 eV, with no empty range between that and the next filled states. The highest energy at which K 3p holds most of the states is −14.01 eV, and the next band begins 0.85 eV above that."]}, "run_times": {"this_property": ["Our DFT code, r²SCAN+rVV10 single point with density of states (12 atoms, 84 k-points, 455-point k-mesh for the density of states): 73 s on 16 vCPUs (Intel Xeon)."]}}